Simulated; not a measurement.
{"series": "Permittivity and gap: a (101) superlattice of rutile TiO₂ and ZrO₂, stress-free", "what_changes": "the number of planes of each", "about": "These values are gathered from the members' own records, and the series may have further members that aren't given here. A pair of members is compared in the methods that have both. The methods disagree on it if two put it in opposite orders, each by more than any stated margin, and it's otherwise too close to tell if one is within that margin. Signs are counted likewise. A percentage is null where the mean size is within the margin. Agreement between methods doesn't show that they're right.", "quantities": [{"quantity": "1000 over the mean static permittivity", "methods_and_checks": [{"for": ["TiO₂ alone"], "about": "DFT in VASP at 0 K, in small ordered cells, from structures that the learned potential PET-MAD proposed. Each functional has its own relaxations. A ferroelectric cell's permittivity is that of one frozen domain. So a dopant or strain that makes it more polar can lower it here, and yet raise it at room temperature, by bringing the Curie point nearer. No such permittivity has a check against measurements. Of the checks against measurements that bear on such cells, r²SCAN+rVV10 passed 1 and missed 2, as the members' records say. Undoped rutile TiO₂ is much too soft here. Its permittivity in r²SCAN+rVV10 is about 270 along a and 440 along c, against a measured 90 and 167 at room temperature, and 115 and 251 at 4 K (Samara and Peercy). So it probably turns polar too readily with strain or dopants. In PBEsol even the stress-free crystal distorts, by its vibration at (½, ½, ¼), which the real one doesn't."}, {"for": ["3 and 1", "2 and 1", "1 and 1", "2 and 2", "1 and 3"], "about": "DFT in VASP at 0 K, in small ordered cells, from structures that the learned potential PET-MAD proposed. Each functional has its own relaxations. A ferroelectric cell's permittivity is that of one frozen domain. So a dopant or strain that makes it more polar can lower it here, and yet raise it at room temperature, by bringing the Curie point nearer. No such permittivity has a check against measurements. Of the checks against measurements that bear on such cells, r²SCAN+rVV10 passed 1 and missed 2, as the members' records say. None was of a superlattice. Undoped rutile TiO₂ is much too soft here. Its permittivity in r²SCAN+rVV10 is about 270 along a and 440 along c, against a measured 90 and 167 at room temperature, and 115 and 251 at 4 K (Samara and Peercy). So it probably turns polar too readily with strain or dopants. In PBEsol even the stress-free crystal distorts, by its vibration at (½, ½, ¼), which the real one doesn't."}], "agreement": {"margin": 0.4, "all methods": {"on_each_pair's_order": {"agree": 14, "disagree": 1}}, "LDA against r²SCAN+rVV10": {"on_each_pair's_order": {"agree": 15, "disagree": 0}, "mean_difference": -0.25, "mean_absolute_difference_as_percent_of_the_mean_size": 8.9}}}, {"quantity": "the gap, in eV", "methods_and_checks": [{"for": ["TiO₂ alone"], "about": "DFT in VASP at 0 K, in small ordered cells, from structures that the learned potential PET-MAD proposed. Each functional has its own relaxations, but for the hybrids and any G₀W₀, which are on the r²SCAN+rVV10 structures. Of the checks against measurements that bear on such cells, HSE06 passed 1 and missed none, as the members' records say."}, {"for": ["3 and 1", "2 and 1", "1 and 1", "2 and 2", "1 and 3"], "about": "DFT in VASP at 0 K, in small ordered cells, from structures that the learned potential PET-MAD proposed. Each functional has its own relaxations, but for the hybrids and any G₀W₀, which are on the r²SCAN+rVV10 structures. Of the checks against measurements that bear on such cells, HSE06 passed 1 and missed none, as the members' records say. None was of a superlattice."}], "agreement": {"margin": 0.02, "all methods": {"on_each_pair's_order": {"agree": 15, "disagree": 0}}, "LDA against r²SCAN+rVV10": {"on_each_pair's_order": {"agree": 15, "disagree": 0}, "mean_difference": -0.428, "mean_absolute_difference_as_percent_of_the_mean_size": 16.3}, "HSE06 against r²SCAN+rVV10": {"on_each_pair's_order": {"agree": 15, "disagree": 0}, "mean_difference": 1.2, "mean_absolute_difference_as_percent_of_the_mean_size": 45.7}, "dielectric-dependent hybrid against r²SCAN+rVV10": {"on_each_pair's_order": {"agree": 15, "disagree": 0}, "mean_difference": 1.05, "mean_absolute_difference_as_percent_of_the_mean_size": 39.7}}}, {"quantity": "1000 over the static permittivity normal to the layers", "methods_and_checks": ["DFT in VASP at 0 K, in small ordered cells, from structures that the learned potential PET-MAD proposed. Each functional has its own relaxations. A ferroelectric cell's permittivity is that of one frozen domain. So a dopant or strain that makes it more polar can lower it here, and yet raise it at room temperature, by bringing the Curie point nearer. No such permittivity has a check against measurements. Of the checks against measurements that bear on such cells, r²SCAN+rVV10 passed 1 and missed 2, as the members' records say. None was of a superlattice. Undoped rutile TiO₂ is much too soft here. Its permittivity in r²SCAN+rVV10 is about 270 along a and 440 along c, against a measured 90 and 167 at room temperature, and 115 and 251 at 4 K (Samara and Peercy). So it probably turns polar too readily with strain or dopants. In PBEsol even the stress-free crystal distorts, by its vibration at (½, ½, ¼), which the real one doesn't."], "agreement": {"margin": 0.4, "all methods": {"on_each_pair's_order": {"agree": 9, "disagree": 0, "too_close_to_tell": 1}}, "LDA against r²SCAN+rVV10": {"on_each_pair's_order": {"agree": 9, "disagree": 0, "too_close_to_tell": 1}, "mean_difference": 0.1, "mean_absolute_difference_as_percent_of_the_mean_size": 2.8}}}, {"quantity": "the permittivity between fields of ±1 MV/cm normal to the layers", "methods_and_checks": ["DFT in VASP at 0 K, in small ordered cells, from structures that the learned potential PET-MAD proposed. Each functional has its own relaxations. Of the checks against measurements that bear on such cells, r²SCAN+rVV10 passed none and missed 1, as the members' records say. None was of a superlattice."], "agreement": {"margin": 3.8, "all methods": {"on_each_pair's_order": {"agree": 9, "disagree": 0, "too_close_to_tell": 1}}, "LDA against r²SCAN+rVV10": {"on_each_pair's_order": {"agree": 9, "disagree": 0, "too_close_to_tell": 1}, "mean_difference": 0.1, "mean_absolute_difference_as_percent_of_the_mean_size": 1.8}}}]}